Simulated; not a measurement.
{"formula": "SrCoPaO5", "space_group": "C2/c", "property": "magnetic ground state among collinear orders", "method": {"name": "r²SCAN+U (U = 2.3 eV on Co)", "program": "dft", "known_error": "On oxides and halides with a U in our tests, it told rightly whether a magnet has a net moment or is an antiferromagnet in 158 of 184, missed measured ordered moments by 0.3 μB on average, and gave an order to 10 of 11 that really have none."}, "notes": ["The moments are spins alone, and a site's is that within a sphere whose radius is about 0.4 of its atom's shortest bond.", "A label such as O2 counts that element's sites, in the structure's order.", "The values with spin–orbit coupling rest on a further run, with no atom moved and the spins started along c. All the others leave it out.", "Few compounds of Pa have been made, so a missing competing phase is likelier than usual.", "In our tests on oxides, the gap in r²SCAN with a U missed measured ones by 0.5 eV on average, and was about as often too wide as too narrow."], "caution": "Some of these results are doubtful; see the notes after them.", "values": {"magnetic_order": "antiferromagnetic", "kind_of_order_is_decided_in_this_method": true, "net_moment_μB_per_formula_unit": 0.0, "site_moments_μB": {"Co": [2.86, -2.86], "O2": [0.16, -0.16], "O3": [0.17, -0.17]}, "with_spin_orbit": {"sizes_of_spin_moments_μB": {"Co": 2.85, "O": {"from": 0.0, "to": 0.17}}}, "without_it_on_the_same_k_points": {"sizes_of_spin_moments_μB": {"Co": 2.86, "O": {"from": 0.0, "to": 0.17}}}, "list_of_orders": [{"order": "the ground state's order (spins opposed in all of the Co–Co pairs at 4.39 Å and none at 5.28 Å)", "energy_meV_per_magnetic_atom": -9.7}, {"order": "spins opposed in all of the Co–Co pairs at 4.39 Å and half at 5.28 Å", "energy_meV_per_magnetic_atom": -9.4}, {"order": "spins opposed in all of the Co–Co pairs at 4.39 Å and all at 5.28 Å", "energy_meV_per_magnetic_atom": -9.3}, {"order": "spins opposed in half of the Co–Co pairs at 4.39 Å and none at 5.28 Å", "energy_meV_per_magnetic_atom": -7.1}, {"order": "parallel spins", "energy_meV_per_magnetic_atom": 0}]}, "structure": {"cell": {"a": 7.016, "b": 9.771, "c": 7.875, "beta": 112.04}, "sites": [["Sr", "4e", 0, 0.3375, 0.25], ["Co", "4e", 0, 0.6802, 0.25], ["Pa", "4a", 0, 0, 0], ["O", "4e", 0, 0.0867, 0.25], ["O", "8f", 0.1045, 0.2025, 0.6181], ["O", "8f", 0.1766, 0.4449, 0.9125]], "relaxed_in": "r²SCAN+U (U = 2.3 eV on Co)", "starting_structure": "a calculated one from the Alexandria database"}, "ground_state": {"method": "r²SCAN+U", "program": "dft", "energy_above_hull_meV_per_atom": 124}, "notes_on_the_results": {"notes": ["By their coarse meshes of k-points, the list's energies can be several meV off.", "Spins are opposed in all of the Co–Co pairs at 4.39 Å and in none at 5.28 Å. The spins form alternating (100) layers, 3.3 Å apart.", "This is the lowest state found from 11 collinear starts. The list's distances and energies, per Co, are from rougher runs with fewer k-points, on the structure relaxed from parallel spins. With the full k-points, and relaxed only where that promised a gain, this state lies 9.7 meV per Co below parallel spins. Relaxing this order promised next to no gain, so its structure is the one to which the parallel start relaxed. The list leaves out further states, from −6.9 up.", "The electrons with a U may settle in several states, and this is the lowest that a search found in this cell."]}}